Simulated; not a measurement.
{"formula": "RbKSeO3", "space_group": "P-3m1", "property": "electric field gradients and quadrupole couplings", "method": {"name": "r²SCAN", "program": "dft", "known_error": "In our tests on 74 crystals, 83 quadrupole couplings of various elements lay typically 10% from the measured ones, and within 25% four times in five, though small ones can be far off."}, "notes": ["The gradients are for atoms at rest. Vzz is the tensor's principal value of largest size. A coupling is the size of eQVzz/h, for the isotope's tabulated quadrupole moment Q (Stone, IAEA, INDC(NDS)-0833, 2021). A site's number counts its element's sites in the structure's order.", "The remaining notes are on the crystal's structure and ground state.", "The gap in r²SCAN is typically 20 to 30% too narrow, by our tests."], "values": {"sites": {"Rb": {"Vzz_1e21_V_per_m2": 1.43, "asymmetry": 0.0, "isotope": "87Rb", "quadrupole_coupling_size_MHz": 4.61, "highest_NQR_line_MHz": 2.31}, "K1": {"Vzz_1e21_V_per_m2": -0.98, "asymmetry": 0.0, "Vzz_axis": "along c", "isotope": "39K", "quadrupole_coupling_size_MHz": 1.42, "highest_NQR_line_MHz": 0.711}, "K2": {"Vzz_1e21_V_per_m2": -1.78, "asymmetry": 0.0, "Vzz_axis": "along c", "isotope": "39K", "quadrupole_coupling_size_MHz": 2.6, "highest_NQR_line_MHz": 1.3}, "Se": {"Vzz_1e21_V_per_m2": -32.7, "asymmetry": 0.0}, "O": {"Vzz_1e21_V_per_m2": 13.4, "asymmetry": 0.08, "isotope": "17O", "quadrupole_coupling_size_MHz": 8.29, "highest_NQR_line_MHz": 2.48}}}, "structure": {"cell": {"a": 6.185, "c": 7.173}, "sites": [["Rb", "2d", "1/3", "2/3", 0.1508], ["K", "1a", 0, 0, 0], ["K", "1b", 0, 0, 0.5], ["Se", "2d", "1/3", "2/3", 0.6653], ["O", "6i", 0.1902, 0.8098, 0.7661]], "relaxed_in": "r²SCAN", "starting_structure": "a calculated one from the Open Quantum Materials Database"}, "ground_state": {"method": "r²SCAN", "program": "dft", "energy_above_hull_meV_per_atom": 0, "magnetic_order": "none"}, "notes_on_the_results": {"notes": ["The remaining notes are on the crystal's structure and ground state.", "The crystal's relaxation began in space group P-3 with 12 atoms in the primitive cell, and ended within 0.03 Å of the higher symmetry of space group P-3m1."]}, "run_times": {"this_property": ["r²SCAN single point with electric field gradients (12 atoms, 180 k-points): 16 s on 4 vCPUs (Intel Xeon)."]}}